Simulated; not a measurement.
{"formula": "Sr2Fe2(PO4)3F2", "space_group": "P-1", "property": "relaxed structure and formation energy", "method": {"name": "r²SCAN+U (U = 2.5 eV on Fe)", "program": "dft", "known_error": "On oxides and halides with a U in our tests, it missed measured formation enthalpies by 0.03 eV per atom and volumes by 1% on average. Its competing phases and elements may have used any of our builds. Put on one zero, their energies agreed within 0.13 meV per atom in nine of ten, but about one magnetic run in fifty ended in another state."}, "notes": ["The hull is built from a list of measured and predicted phases of these elements, in the same method. Most of those were relaxed by a learned potential and then loosely by DFT, which in a few left the potential's cell as it was.", "The energies of the metals with a U, and of O₂, F₂ and Cl₂, each have a shift that is fitted to measured formation enthalpies.", "In our tests on fluorides of Cr and Co, the method favoured the metal's higher valence by about 0.2 eV per metal atom, which bears on the energy above the hull.", "A label such as Sr1 counts that element's sites, in the structure's order.", "Our list of phases has no other structure of this formula, so none was compared.", "Its gap is called direct or indirect in the zone of the magnetic cell, which is twice as large as the crystal's primitive cell and folds its bands.", "In our tests on oxides, the gap in r²SCAN with a U missed measured ones by 0.5 eV on average, and was about as often too wide as too narrow.", "r²SCAN+U can choose the wrong magnetic order, or give one to a crystal that really has none."], "caution": "Some of these results are doubtful; see the notes after them.", "values": {"formation_energy_eV_per_atom": -2.653, "energy_above_hull_meV_per_atom": 35, "band_gap_eV": 0.18, "gap_is_direct": false, "least_direct_gap_eV": 0.23, "density_g_per_cm3": 3.75, "volume_Å3_per_atom": 12.87, "magnetic_order": "antiferromagnetic", "kind_of_order_is_decided_in_this_method": true, "net_moment_μB_per_formula_unit": 0.0, "dimensions_of_bonding": 3, "is_polar": false, "nearest_neighbours_Å": {"P–O": 1.5, "Fe–O": 1.88, "Fe–F": 2.08, "Sr–O": 2.47, "Sr–F": 2.51}, "neighbours": {"Sr1": "3 F (1 at 2.51, 1 at 2.52 and 1 at 2.53 Å) and 6 O (5 at 2.51 to 2.82 and 1 at 3.34 Å) [3 more O at 3.79 to 3.87 Å]", "Sr2": "5 O at 2.47 to 2.84 Å and 3 F (1 at 2.61, 1 at 2.62 and 1 at 2.68 Å) [1 more O at 3.04 Å]", "Fe1": "5 O at 1.88 to 2.04 Å and 1 F at 2.08 Å [FeO₅F octahedron, angles 80 to 102°]", "Fe2": "5 O at 1.89 to 1.94 Å and 1 F at 2.16 Å [FeO₅F octahedron, uneven bonds, angles 79 to 104°]", "P1, P2 and P3": "4 O at 1.50 to 1.57 Å", "O1, O3, O4, O5, O6, O8 and O12": "1 P at 1.52 to 1.57 Å, 1 Fe at 1.92 to 2.04 Å (P–O–Fe 127 to 144°) and 1 Sr at 2.57 to 2.84 Å", "O2": "1 P at 1.52 Å and 2 Sr at 2.51 and 2.59 Å", "O7, O9 and O11": "1 P at 1.52 to 1.57 Å and 1 Fe at 1.88 to 1.92 Å (P–O–Fe 131 to 169°)", "O10": "1 P at 1.50 Å and 2 Sr at 2.47 and 3.34 Å", "F1 and F2": "1 Fe at 2.08 to 2.16 Å and 3 Sr at 2.51 to 2.68 Å"}, "shortest_distances_of_other_pairs_Å": {"Sr–P": 3.37, "Sr–Fe": 3.43}, "lowest_mixture_of_other_formulas": [{"formula": "SrFe(PO4)F2", "space_group": "P2_1/c", "share_of_atoms": 0.429, "formation_energy_eV_per_atom": -2.898, "structure_is_from": "the Materials Project"}, {"formula": "SrFe2(P2O7)2", "space_group": "P-1", "share_of_atoms": 0.2, "formation_energy_eV_per_atom": -2.492, "structure_is_from": "the Materials Project"}, {"formula": "SrFe3O(PO4)3", "space_group": "P2_1/m", "share_of_atoms": 0.191, "formation_energy_eV_per_atom": -2.405, "structure_is_from": "the Materials Project"}, {"formula": "Sr2P2O7", "space_group": "Pnma", "share_of_atoms": 0.157, "formation_energy_eV_per_atom": -3.117, "structure_is_from": "the Materials Project"}, {"formula": "O2", "share_of_atoms": 0.024}], "energy_above_that_mixture_meV_per_atom": 35}, "structure": {"cell": {"a": 7.953, "b": 8.552, "c": 8.958, "alpha": 101.69, "beta": 114.37, "gamma": 90.38}, "sites": [["Sr", "2i", 0.1133, 0.3019, 0.4216], ["Sr", "2i", 0.2969, 0.7985, 0.4252], ["Fe", "2i", 0.1852, 0.426, 0.8345], ["Fe", "2i", 0.3329, 0.0766, 0.1647], ["P", "2i", 0.049, 0.7456, -0.0011], ["P", "2i", 0.2686, 0.0439, 0.7597], ["P", "2i", 0.4768, 0.4361, 0.2307], ["O", "2i", 0.0093, 0.6488, 0.1077], ["O", "2i", 0.1466, 0.8992, 0.6292], ["O", "2i", 0.1256, 0.2049, 0.1352], ["O", "2i", 0.1433, 0.6551, 0.8943], ["O", "2i", 0.1738, 0.8908, 0.1342], ["O", "2i", 0.1892, 0.1988, 0.7096], ["O", "2i", 0.2916, 0.0393, 0.936], ["O", "2i", 0.3239, 0.4843, 0.7076], ["O", "2i", 0.3792, 0.4098, 0.0398], ["O", "2i", 0.3768, 0.5311, 0.3236], ["O", "2i", 0.4629, 0.0501, 0.7546], ["O", "2i", 0.4932, 0.7346, 0.7277], ["F", "2i", 0.0421, 0.5835, 0.3933], ["F", "2i", 0.3481, 0.1057, 0.4158]], "relaxed_in": "r²SCAN+U (U = 2.5 eV on Fe)", "before_relaxation": {"source": "a calculated one from the Materials Project", "space_group": "P-1", "cell": {"a": 8.215, "b": 8.866, "c": 8.982, "alpha": 102.34, "beta": 115.76, "gamma": 90.09}, "sites": [["Sr", "2i", 0.1078, 0.2987, 0.4198], ["Sr", "2i", 0.3019, 0.8024, 0.428], ["Fe", "2i", 0.1722, 0.4283, 0.8353], ["Fe", "2i", 0.3307, 0.0772, 0.1631], ["P", "2i", 0.0503, 0.7451, 0.0013], ["P", "2i", 0.2664, 0.0533, 0.7556], ["P", "2i", 0.4998, 0.4373, 0.2419], ["O", "2i", 0.0178, 0.6527, 0.115], ["O", "2i", 0.1213, 0.9243, 0.6123], ["O", "2i", 0.1246, 0.2057, 0.1299], ["O", "2i", 0.1315, 0.6494, 0.8892], ["O", "2i", 0.1859, 0.8844, 0.1329], ["O", "2i", 0.204, 0.2121, 0.7197], ["O", "2i", 0.2918, 0.0396, 0.9311], ["O", "2i", 0.3058, 0.492, 0.7096], ["O", "2i", 0.3733, 0.4321, 0.0548], ["O", "2i", 0.4241, 0.5407, 0.3552], ["O", "2i", 0.4444, 0.0314, 0.736], ["O", "2i", 0.4862, 0.728, 0.7254], ["F", "2i", 0.0534, 0.5897, 0.4007], ["F", "2i", 0.3494, 0.113, 0.411]]}}, "notes_on_the_results": {"notes": ["DFT reaches this structure both by itself and after a learned potential has taken the relaxation's first steps. No distortion of lower symmetry was looked for, except any that an order of spins or orbitals brings, so the crystal may be unstable against one.", "Through its 6 O and 3 F, Sr1 shares a face with 1 Fe, edges with 3 Sr, 2 Fe and 1 P, and corners with 2 Sr and 4 P. Through its 5 O and 3 F, Sr2 shares edges with 3 Sr, 3 Fe and 1 P, and corners with 2 Sr and 3 P. Through its 5 O and 1 F, Fe1 shares a face with 1 Sr, edges with 2 Sr, and corners with 5 P. Through its 5 O and 1 F, Fe2 shares edges with 3 Sr, and corners with 5 P. Through its 4 O, P1 shares edges with 2 Sr, and corners with 4 Fe. Through its 4 O, P2 shares corners with 3 Sr and 3 Fe. Through its 4 O, P3 shares corners with 4 Sr and 3 Fe.", "The formation energy is relative to fcc Sr (ferromagnetic in r²SCAN, unlike the real metal; the moments lower that metal by about 8 meV per Sr atom), Fe's fitted energy, black P (measured enthalpies usually start from red P or else from white P, which lies higher), O₂'s fitted energy and F₂'s fitted energy.", "The relaxed crystal is itself among the listed phases, one from the Materials Project, and the Materials Project or the COD lists a sample in its space group.", "Occupations of the d shells' natural orbitals, out of 1 for each spin, with U = 2.5 eV on Fe: Fe1, majority 1.00, 0.99 × 3, 0.98 and minority 0.22, 0.21, 0.10, 0.09, 0.08; Fe2, majority 0.99 × 4, 0.87 and minority 0.28, 0.22, 0.13, 0.12, 0.10.", "The electrons with a U may settle in several states, and this is the lowest that a search found in this cell."]}, "run_times": {"relaxation_and_ground_state": ["The learned potential PET-OMat, first guess at the structure, which DFT may not use (42 atoms): 17 s on 4 vCPUs (AMD EPYC).", "r²SCAN+U single point, 69 runs: from 17 s (84 atoms, 6 k-points, spin-polarised, light settings) to 5.3 min (84 atoms, 108 k-points, spin-polarised) on 16 vCPUs (AMD EPYC), summing to 93 min.", "r²SCAN+U search for the lowest filling of the orbitals, 3 runs (spin-polarised, light settings): from 28 s (84 atoms, 4 k-points) to 1.7 min (42 atoms, 8 k-points) on 16 vCPUs (AMD EPYC), summing to 3.4 min.", "r²SCAN+U relaxation, 16 runs (spin-polarised): from 75 s (42 atoms, 36 k-points, 8 steps) to 10 min (84 atoms, 48 k-points, 12 steps) on 16 vCPUs (AMD EPYC), summing to 66 min.", "r²SCAN+U single point with band energies, 3 runs (84 atoms, 90 k-points, spin-polarised): from 3.1 min (bands at 30 k-points) to 5.2 min (bands at 105 k-points) on 16 vCPUs (AMD EPYC), summing to 12 min.", "Together these used 47 vCPU-hours."]}}